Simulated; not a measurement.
{"formula": "MnGa2O4", "space_group": "I-4", "property": "orbital make-up of the electronic states", "method": {"name": "r²SCAN+U (U = 1.7 eV on Mn), with Löwdin's projections of the states", "program": "our DFT code", "known_error": "In our tests on eleven compounds of Cr to Ni, VASP's U, which acts on other orbitals than our DFT code's, gave the d states 1 to 9 points more of the valence edge, in one made the lowest empty state another band's, and moved the d states' centre up by up to 0.4 eV and the anion's p down by up to 0.6 in the five where those were compared, while another choice of orbitals often changes a share by 10 to 60% of itself."}, "notes": ["Our DFT code projects the states on free atoms' orbitals, made orthogonal by Löwdin's method, and our own script averages over energy, so counts and shares are approximate.", "A shell's centre is the mean energy of the middle 80% of its filled states, over all its element's atoms, and its marks are the means around their 10% and 90% points. Its count includes its share of the bonds, so a formally empty shell has one too.", "What a shell has below the lowest energy that is counted, as in the 2s bands of N, O and F, is left out, so its count can be short.", "Energies are from the valence-band top, and states are counted down to −12 eV, or −17 for Ga 4s. A shell may have gaps between its marks, so its centre is a mean and needn't be a level. Weight in a distant band can pull a mark far out, and the centre too.", "The U lowers the filled states of the shell that it acts on and raises the empty ones, so these figures depend on its size.", "The shares of the highest filled and the lowest empty state are means over any states that are degenerate with them. Those within 0.3 eV can differ, since a flatter band nearby can outweigh that state.", "The remaining notes are on the crystal's structure and ground state.", "In our tests on oxides of divalent Mn or Ni, the gap in r²SCAN with a U was mostly too narrow, by up to 1.8 eV.", "r²SCAN+U can choose the wrong magnetic order, or give one to a crystal that really has none."], "caution": "Some of these results are doubtful; see the notes after them.", "values": {"filled_shells": {"Mn 3d": {"electrons_per_atom": 5.2, "centre_eV": -2.16, "lower_mark_eV": -4.4, "upper_mark_eV": -0.4}, "Ga 4s": {"electrons_per_atom": 0.5, "centre_eV": -6.33, "lower_mark_eV": -7.4, "upper_mark_eV": -4.4}, "Ga 4p": {"electrons_per_atom": 0.8, "centre_eV": -4.1, "lower_mark_eV": -5.8, "upper_mark_eV": -2.2}, "O 2p": {"electrons_per_atom": 5.0, "centre_eV": -3.12, "lower_mark_eV": -5.8, "upper_mark_eV": -1.2}}, "shares_within_0.3_eV_of_the_valence_band_top_percent": {"Mn 3d": 49, "O 2p": 45, "Ga 4p": 2, "the rest": 4}, "shares_within_0.3_eV_of_the_conduction_band_bottom_percent": {"Ga 4s": 30, "O 2p": 8, "Ga 4p": 3, "Mn 3d": 1, "the rest": 57}, "shares_of_the_highest_filled_state_percent": {"O 2p": 49, "Mn 3d": 46, "Ga 4p": 1, "the rest": 3}, "shares_of_the_lowest_empty_state_percent": {"Ga 4s": 32, "O 2p": 5, "Mn 3d": 1, "the rest": 62}}, "structure": {"cell": {"a": 4.754, "c": 8.41}, "sites": [["Mn", "2a", 0, 0, 0], ["Ga", "2b", 0, 0, 0.5], ["Ga", "2c", 0, 0.5, 0.25], ["O", "8g", 0.1971, 0.2638, 0.3826]], "relaxed_in": "r²SCAN+U (U = 1.7 eV on Mn)", "starting_structure": "a calculated one from the Open Quantum Materials Database"}, "ground_state": {"method": "r²SCAN+U", "program": "our DFT code", "energy_above_hull_meV_per_atom": 113, "magnetic_order": "antiferromagnetic"}, "notes_on_the_results": {"notes": ["The rest of the states lies in shells that aren't named, such as most elements' outer s, or in no orbital, as between the atoms. At the conduction-band bottom it is so large that the named shells are a poor description. Most metals' empty p shells aren't projected on, so their neighbours' counts and shares take in part of that weight.", "The remaining notes are on the crystal's structure and ground state.", "The crystal lies 113 meV per atom above another structure of this formula, one built by analogy with a form of CoGa₂O₄, in space group Fd-3m."]}, "run_times": {"this_property": ["Our DFT code, r²SCAN+U single point with density of states (14 atoms, 90 k-points, 1,176-point k-mesh for the density of states, spin-polarised): 2.2 min on 16 vCPUs (Intel Xeon)."]}}